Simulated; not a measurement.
{"formula": "TlLuTe2", "space_group": "R-3m", "property": "dielectric response", "method": {"name": "r²SCAN perturbation theory for the field, and r²SCAN+rVV10 finite displacements for the vibrations, at 0 K", "program": "dft", "known_error": "In our tests against measurements, in r²SCAN, electronic permittivities of main-group and closed-shell compounds were typically 4% too high (65 crystals), and static ones from 20 to 40 were 16% off (20, mostly measured at room temperature)."}, "notes": ["In our tests on crystals that have gaps under 1.5 eV and no Pb or Bi, the electronic permittivity was up to 40% off.", "The indices and the reflectance, at normal incidence, hold well below the gap and above the vibrations, and the polarisability is by Clausius and Mossotti's relation. A single permittivity is a mean over directions, and the single index and the reflectance follow from the mean electronic permittivity. The principal indices are listed lowest first, and the birefringence is their spread.", "Tensors have x along a and y in the plane of a and b, and a Born tensor is that of the atom at its site's listed position, with a row for each direction of the field.", "The listed frequencies are harmonic, at Γ and transverse, with each degenerate set given once. Stability away from Γ wasn't calculated.", "The values leave out spin–orbit coupling.", "The remaining notes are on the crystal's structure and ground state.", "Without spin–orbit coupling, a narrow gap in r²SCAN+rVV10 of a compound of Sb, Te, Hg or Tl can be too wide as well as too narrow.", "With spin–orbit coupling a gap in r²SCAN+rVV10 is usually too narrow, so it needn't be nearer the real one than the gap without."], "values": {"static_permittivity": 20.5, "electronic_permittivity": 9.05, "ionic_permittivity": 11.5, "refractive_index": 3.01, "principal_refractive_indices": [2.968, 2.968, 3.088], "birefringence": 0.12, "reflectance_below_the_gap": 0.251, "electronic_polarisability_Å3_per_formula_unit": 22.9, "static_permittivity_tensor": [[19.3, 0, 0], [0, 19.3, 0], [0, 0, 22.9]], "electronic_permittivity_tensor": [[8.81, 0, 0], [0, 8.81, 0], [0, 0, 9.54]], "born_charges_e": [{"site": "Tl", "mean": 2.28, "tensor": [[1.76, 0, 0], [0, 1.76, 0], [0, 0, 3.32]]}, {"site": "Lu", "mean": 3.68, "tensor": [[4.21, 0, 0], [0, 4.21, 0], [0, 0, 2.62]]}, {"site": "Te", "mean": -2.98, "tensor": [[-2.99, 0, 0], [0, -2.99, 0], [0, 0, -2.97]]}], "infrared_active_frequencies_cm-1": [43, 62, 107, 141], "permittivity_that_each_adds": [1.67, 3.76, 5.33, 0.71], "other_optical_frequencies_cm-1": [98, 123], "highest_polar_longitudinal_frequency_cm-1": 160}, "structure": {"cell": {"a": 4.336, "c": 24.289}, "sites": [["Tl", "3a", 0, 0, 0], ["Lu", "3b", 0, 0, 0.5], ["Te", "6c", 0, 0, 0.2369]], "relaxed_in": "r²SCAN+rVV10", "starting_structure": "a calculated one from the Materials Project"}, "ground_state": {"method": "r²SCAN+rVV10", "program": "dft", "energy_above_hull_meV_per_atom": 0, "magnetic_order": "none"}, "notes_on_the_results": {"notes": ["Of the 11.5 that the ions add to the mean permittivity, 5.33 comes from the vibration at 107 cm⁻¹ (kinetic energy 55% Lu and 45% Te), 3.76 from that at 62 cm⁻¹ (66% Tl and 29% Te) and 1.67 from that at 43 cm⁻¹ (67% Tl, 18% Lu and 15% Te). The polar vibrations' mean frequency, weighted by what each adds and taken over inverse squares, is 70 cm⁻¹.", "The lowest optical vibration's kinetic energy is 67% Tl, 18% Lu and 15% Te, and the highest one's 67% Lu and 31% Te.", "The structure's symmetry forbids piezoelectricity."]}, "run_times": {"this_property": ["r²SCAN+rVV10 finite-difference Γ-point phonons with their ground state (4 atoms, 108 k-points): 12 s on 16 vCPUs (AMD EPYC).", "r²SCAN DFPT permittivity and Born charges with their ground state (4 atoms, 108 k-points, 500-point k-mesh for the density and further k-points of its own for the field's response): 81 s on 4 vCPUs (Intel Xeon Platinum 8488C).", "Together these used 8.6 vCPU-minutes."]}}